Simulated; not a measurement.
{"formula": "CsPbVBr6", "space_group": "C2", "property": "magnetic ordering temperature, exchange couplings and magnons", "method": {"name": "r²SCAN+U+rVV10 (U = 1 eV on V) fit to collinear orders' energies, with a classical Monte Carlo", "program": "The DFT code and UppASD 6.0.2", "known_error": "On oxides and fluorides with a U it was mostly too low, and came within a quarter of the measured ordering temperature for 7 of 9 in our first test but only 1 of 11 in a second, where it gave 0.1 to 2 times the measured one, and it was far too high for a ferromagnetic iodide."}, "notes": ["These values belong to the calculated collinear order, which may well not be the real one, and another order would have others.", "The couplings are from the energies of collinear orders, with the relaxed crystal held. 12 runs were made, in cells of up to 36 atoms. The k-meshes have 9 to 18 points.", "The model leaves out anisotropy, which can hold a collinear order against a small gain.", "The Curie–Weiss temperature is much rougher than an ordering temperature, and can have the wrong sign where couplings compete.", "A coupling's neighbours are the number of such pairs that an atom of its first site has, on average.", "With the same couplings, quantum spins S would have mean-field and Curie–Weiss temperatures (S + 1)/S times as large as these classical ones.", "With a U the couplings and magnons may still be too strong. Classical spins order too low, which can hide that in the temperature.", "The values leave out spin–orbit coupling.", "The remaining notes are on the crystal's structure and ground state.", "In our tests on five chlorides and bromides, the gap in r²SCAN with a U was up to 1.5 eV too narrow.", "r²SCAN+U+rVV10 can choose the wrong magnetic order, or give one to a crystal that really has none.", "With a U, an order of the d orbitals can distort a crystal far more than it really does."], "caution": "The crystal's structure or ground state is in some doubt; see the notes after the results.", "structure": {"cell": {"a": 7.213, "b": 12.746, "c": 7.717, "beta": 90.41}, "sites": [["Cs", "2a", 0, 0, 0], ["Pb", "2b", 0, 0.3361, 0.5], ["V", "2b", 0, 0.6668, 0.5], ["Br", "4c", 0.13, 0.524, 0.3003], ["Br", "4c", 0.1441, 0.8055, 0.302], ["Br", "4c", 0.2108, 0.171, 0.3059]], "relaxed_in": "r²SCAN+U+rVV10 (U = 1 eV on V)", "starting_structure": "a calculated one from the Alexandria database"}, "values": {"curie_temperature_K": null, "mean_field_temperature_K": null, "curie_weiss_temperature_K": 7.4, "model_keeps_the_order": false, "magnon_bandwidth_meV": null, "mean_spins_with_what_they_induce_μB": {"V": 2.0}, "chief_couplings": [{"pair": "V–V", "distance_Å": 7.21, "neighbours": 2, "J_meV": 0.18}, {"pair": "V–V", "distance_Å": 7.32, "neighbours": 4, "J_meV": 0.4}, {"pair": "V–V", "distance_Å": 7.72, "neighbours": 2, "J_meV": -0.02}]}, "ground_state": {"method": "r²SCAN+U+rVV10", "program": "dft", "energy_above_hull_meV_per_atom": 79, "magnetic_order": "ferromagnetic", "kind_of_order_is_decided_in_this_method": false}, "notes_on_the_results": {"notes": ["They are fitted to E = −Σ J e·e over pairs of unit vectors, so a positive J favours parallel spins. There are 3 couplings, out to 7.7 Å, which take in those of longer bonds. The fit misses the energies by 0.01 meV per spin, where those energies span 1.6 meV per spin.", "All of one atom's couplings add up to: V +1.91 meV.", "Cooled in UppASD, the model ends in another collinear order, 0.04 meV per spin below this order. That gain is 4.0% of the cooled state's energy. In that state the V–V pairs at 7.72 Å that are parallel in this order have a mean cosine of −1.00.", "In a classical Monte Carlo (UppASD) the cooled state orders at 4.5 K, against 7.7 K in mean field. Since that state isn't the collinear order that was calculated, neither of its temperatures is given as a value.", "The remaining notes are on the crystal's structure and ground state.", "The crystal's relaxation began in space group P312 with 9 atoms in the primitive cell, and didn't keep that symmetry.", "The magnetic order is undecided, since the lowest states are too close to rank with confidence. The spins lie 7.2 Å or more apart and hardly couple, so they would be paramagnetic at all but the lowest temperatures."]}, "run_times": {"this_property": ["r²SCAN+U+rVV10 single point, 12 runs (spin-polarised): from 13 s to 35 s (both of those: 18 atoms, 18 k-points) on 16 vCPUs, summing to 4.6 min.", "UppASD, classical Heisenberg Monte Carlo temperature scan with the model's ground state (1 spin and 4 couplings per cell, supercells of some thousands of spins): 30 s on 16 vCPUs (AMD EPYC).", "Together these used 82 vCPU-minutes."]}}